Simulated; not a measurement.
{"formula": "Rb2RhS2", "space_group": "Immm", "property": "magnetic ground state among collinear orders", "method": {"name": "r²SCAN+rVV10", "program": "dft", "known_error": "On insulators without a U in our tests, it told rightly whether a magnet has a net moment or is an antiferromagnet in 124 of 135, missed measured ordered moments by 0.4 μB on average, and gave an order to 9 of 22 that really have none. Its competing phases and elements may have used any of our builds. Put on one zero, their energies agreed within 0.13 meV per atom in nine of ten, but about one magnetic run in fifty ended in another state."}, "notes": ["The moments are spins alone, and a site's is that within a sphere whose radius is about 0.4 of its atom's shortest bond."], "caution": "Some of these results are doubtful; see the notes after them.", "structure": {"cell": {"a": 3.626, "b": 7.291, "c": 9.74}, "sites": [["Rb", "4i", 0, 0, 0.3131], ["Rh", "2b", 0, 0.5, 0.5], ["S", "4g", 0, 0.2057, 0]], "relaxed_in": "r²SCAN+rVV10", "starting_structure": "a calculated one from the Alexandria database"}, "values": {"magnetic_order": "antiferromagnetic", "kind_of_order_is_decided_in_this_method": true, "net_moment_μB_per_formula_unit": 0.0, "site_moments_μB": {"Rh": [0.48, -0.48], "S": [0.09, -0.09, 0.06, -0.06]}, "list_of_orders": [{"order": "the ground state's order (spins opposed in half of the Rh–Rh pairs at 3.62 Å and half at 6.35 Å)", "energy_meV_per_magnetic_atom": -1.7}, {"order": "parallel spins (0.6 μB on Rh)", "energy_meV_per_magnetic_atom": 0}, {"order": "spins opposed in none of the Rh–Rh pairs at 3.62 Å and 1/4 at 6.35 Å (0.6 μB on Rh)", "energy_meV_per_magnetic_atom": 0.2}, {"order": "spins opposed in none of the Rh–Rh pairs at 3.62 Å and half at 6.35 Å (0.6 μB on Rh)", "energy_meV_per_magnetic_atom": 0.2}]}, "ground_state": {"method": "r²SCAN+rVV10", "program": "dft", "energy_above_hull_meV_per_atom": 19}, "notes_on_the_results": {"notes": ["By their coarse meshes of k-points, the list's energies can be several meV off.", "Spins are opposed in half of the Rh–Rh pairs at 3.63 Å.", "This is the lowest state found from ten collinear starts. The list's distances and energies, per Rh, are from rougher runs with fewer k-points, on the structure relaxed from parallel spins. With the two compared states relaxed and with the full k-points, this state lies 6.8 meV per Rh below parallel spins. The list leaves out further states, from +0.8 up. In the list, the states at 0 and +0.2 are metals.", "In its magnetic order, a distortion strains the crystal by up to 0.4% and shifts atoms by up to 0.01 Å, which is averaged out in the structure that is given. Before that averaging, Rh has 4 S at 2.33 to 2.38 Å.", "Calculated moments can open a gap as narrow as this crystal's in one that is really a metal, as r²SCAN's do in TaSe₂, though a real gap may also be wider.", "The ground state leaves out spin–orbit coupling, which is strong on Rh, and can change or remove the moments, and with them the order and any gap."]}}